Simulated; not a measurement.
{"formula": "Zr2NiP", "space_group": "P2_1/m", "property": "vacancy", "of": {"defect": "Zr vacancy", "site": ["Zr", "2e", 0.2152, 0.25, 0.4245], "charge": 0}, "method": {"name": "r²SCAN supercell, relaxed in a fixed cell", "program": "dft", "known_error": "In 25 pure metals the vacancy's energy was 0.3 eV from the measured one on average and up to 1.1 eV off; no alloy or metallic compound was checked, and of magnetic compounds only two oxides, whose O vacancies were 0.3 and 0.9 eV too high."}, "notes": ["It is in a supercell of 64 atoms that repeats every 10.4 Å.", "In the compound the chemical potential of Zr is at most its element's, and wherever it is lower, the vacancy costs less by as much.", "An element's sites are numbered in the order in which the structure lists them."], "values": {"formation_energy_with_its_atom_put_in_its_element_eV": 3.97, "the_same_with_no_atom_moved_eV": 4.1, "element_as": "ω-Zr (space group P6/mmm, lower in r²SCAN than its usual form)", "change_of_net_moment_muB": 0.0}, "structure": {"cell": {"a": 5.246, "b": 3.629, "c": 7.472, "beta": 110.1}, "sites": [["Zr", "2e", 0.2152, 0.25, 0.4245], ["Zr", "2e", 0.7203, 0.25, 0.9309], ["Ni", "2e", 0.1487, 0.25, 0.7914], ["P", "2e", 0.6436, 0.25, 0.2889]], "relaxed_in": "r²SCAN", "starting_structure": "a calculated one from the Materials Project"}, "ground_state": {"method": "r²SCAN", "program": "dft", "energy_above_hull_meV_per_atom": 0, "magnetic_order": "none"}, "notes_on_the_results": {"notes": ["Of the sites that DFT relaxed, the cheapest is Zr1.", "Relaxing moves the nearest atoms: 4 P by 0.02 Å outwards on average; 3 Ni by 0.03 Å inwards.", "A learned potential (PET-OMat) gave DFT its first guesses, and found no other low minimum by pushing the atoms around this vacancy. Also relaxed: Zr2, 0.15 eV higher (its largest move is Ni's 0.14 Å)."]}, "run_times": {"this_property": ["The learned potential PET-OMat, relaxations of a supercell with a vacancy (63 atoms, 2 defect positions): 28 s on 16 vCPUs (Intel Xeon).", "r²SCAN relaxation in a fixed cell, 3 runs (18 k-points): from 52 s (64 atoms, 4 steps) to 70 s (63 atoms, 5 steps) on 16 vCPUs (AMD EPYC), summing to 3.1 min.", "r²SCAN single point, 9 runs: from 14 s (8 atoms, 1,176 k-points) to 4.0 min (63 atoms, 147 k-points) on 16 vCPUs (AMD EPYC), summing to 17 min.", "r²SCAN single point (8 atoms, 144 k-points): 11 s on 4 vCPUs (AMD EPYC).", "Together these used 5.5 vCPU-hours.", "Its runs, timed or not, include those on the perfect crystal, but not any shared ones behind its element's energy."]}}